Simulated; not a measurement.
{"formula": "LiCoUS3", "space_group": "P2_1/m", "property": "magnetic ground state among collinear orders", "method": {"name": "r²SCAN", "program": "dft", "known_error": "On compounds of Ce, Yb and the actinides in our tests, it told rightly whether a magnet has a net moment or is an antiferromagnet in 29 of 41, and gave moments to 30 of 43 that have no magnetic order. Its competing phases and elements may have used any of our builds. Put on one zero, their energies agreed within 0.13 meV per atom in nine of ten, but about one magnetic run in fifty ended in another state."}, "notes": ["The moments are spins alone, and a site's is that within a sphere whose radius is about 0.4 of its atom's shortest bond.", "A label such as S1 counts that element's sites, in the structure's order.", "The values with spin–orbit coupling rest on a further run, with no atom moved and the spins started along c. All the others leave it out. A small change in an actinide's spin doesn't show that the coupling matters little.", "A partly filled 5f shell has several states in r²SCAN, and a calculation can end in one that is up to 0.1 eV per atom above the lowest, with another gap and another ranking of the magnetic orders.", "The moments on uranium are the spins alone, without the orbital moment, which opposes the spin and is usually as large or larger. The real moments on uranium, and their order, may be quite different, or they may vanish.", "The fillings of the 5f orbitals in these states weren't compared, so some of the difference between them may not be a coupling of the spins.", "r²SCAN puts the filled 5f levels of uranium too high and the empty ones too low, so the real gap may be much wider than r²SCAN's.", "r²SCAN puts the magnetic metals Cr, Fe and Co too low in energy beside many of their compounds, so this crystal's energy above the hull may be too high."], "caution": "Some of these results are doubtful; see the notes after them.", "values": {"magnetic_order": "antiferromagnetic", "kind_of_order_is_decided_in_this_method": true, "net_moment_μB_per_formula_unit": 0.0, "site_moments_μB": {"Co": [1.96, -1.96], "U": [1.97, -1.97], "S1": [0.05, -0.05], "S2": [0.11, -0.11], "S3": [0.06, -0.06]}, "with_spin_orbit": {"sizes_of_spin_moments_μB": {"Co": 1.94, "U": 1.83}}, "without_it_on_the_same_k_points": {"sizes_of_spin_moments_μB": {"Co": 1.96, "U": 1.97}}, "list_of_orders": [{"order": "the ground state's order (spins opposed in all of the Co–U pairs at 3.11 Å, all of the U–U pairs at 4.59 Å, all of the Co–U pairs at 4.85 Å, none at 5.26 Å and all at 5.88 Å)", "energy_meV_per_magnetic_atom": -42}, {"order": "spins opposed in all of the Co–U pairs at 3.11 Å, all of the U–U pairs at 4.59 Å, all of the Co–U pairs at 4.85 Å, none at 5.26 Å and none at 5.88 Å", "energy_meV_per_magnetic_atom": -41}, {"order": "Co opposed to U (spins opposed in all of the Co–U pairs at 3.11 Å, none of the U–U pairs at 4.59 Å, all of the Co–U pairs at 4.85 Å, all at 5.26 Å and all at 5.88 Å)", "energy_meV_per_magnetic_atom": -40}, {"order": "parallel spins", "energy_meV_per_magnetic_atom": 0}]}, "structure": {"cell": {"a": 7.656, "b": 3.732, "c": 8.135, "beta": 102.91}, "sites": [["Li", "2e", 0.1512, 0.25, 0.1515], ["Co", "2e", 0.5685, 0.25, 0.5723], ["U", "2e", 0.6894, 0.25, 0.2335], ["S", "2e", 0.0846, 0.25, 0.8375], ["S", "2e", 0.2673, 0.25, 0.4869], ["S", "2e", 0.5855, 0.25, 0.86]], "relaxed_in": "r²SCAN", "starting_structure": "a calculated one from the Alexandria database"}, "ground_state": {"method": "r²SCAN", "program": "dft", "energy_above_hull_meV_per_atom": 55}, "notes_on_the_results": {"notes": ["By their coarse meshes of k-points, the list's energies can be several meV off.", "Spins are parallel out to 2.33 Å, and opposed in all of the Co–U pairs at 3.10 Å and in all at 3.36 Å. The pairs that S bridges at over 140° are Co–S–U at 5.25 Å (168°), all parallel.", "This is the lowest state found from 27 collinear starts. The list's distances and energies, per Co or U atom, are from rougher runs with fewer k-points, on the structure relaxed from parallel spins. With the two compared states relaxed and with the full k-points, this state lies 43 meV per Co or U atom below parallel spins. The list leaves out further states, from −39 up. In the list, the state at 0 is a metal."]}}